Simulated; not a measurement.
{"formula": "InGaTe2", "space_group": "I4/mcm", "property": "vacancy", "of": {"defect": "In vacancy", "charge": 0}, "method": {"name": "r²SCAN+rVV10 supercell, relaxed in a fixed cell", "program": "dft", "known_error": "In 25 pure metals the vacancy's energy was 0.3 eV from the measured one on average and up to 1.1 eV off; no alloy or metallic compound was checked, and of magnetic compounds only two oxides, whose O vacancies were 0.3 and 0.9 eV too high."}, "notes": ["It is in a supercell of 48 atoms that repeats every 11.7 Å.", "Its cell was run without spin, so no moment was looked for. The defect shifts the Fermi level of so small a cell, so the energy can lie 0.5 eV above a lone defect's.", "In the compound the chemical potential of In is at most its element's, and wherever it is lower, the vacancy costs less by as much.", "The values leave out spin–orbit coupling."], "caution": "Some of these results are doubtful; see the notes after them.", "structure": {"cell": {"a": 8.41, "c": 6.743}, "sites": [["In", "4a", 0, 0, 0.25], ["Ga", "4b", 0, 0.5, 0.25], ["Te", "8h", 0.1717, 0.6717, 0]], "relaxed_in": "r²SCAN+rVV10", "starting_structure": "a calculated one from the Materials Project"}, "values": {"formation_energy_with_its_atom_put_in_its_element_eV": 0.25, "the_same_with_no_atom_moved_eV": 0.48, "element_as": "fcc In (space group Fm-3m)", "change_of_net_moment_muB": null}, "ground_state": {"method": "r²SCAN+rVV10", "program": "dft", "energy_above_hull_meV_per_atom": 79, "magnetic_order": "none"}, "notes_on_the_results": {"notes": ["Another defect let the crystal relax to a form that is 18 meV per atom lower, so the crystal is unstable at 0 K, and these numbers are for the undistorted form.", "Relaxing moves the nearest atoms: 2 In by 0.50 Å inwards; 8 Te by 0.01 Å inwards.", "A learned potential (PET-OMat) gave DFT its first guess. It finds the crystal itself ready to distort, which may be its own error, so it didn't look for other minima, and one may be lower. From the undistorted crystal, DFT reached the same energy.", "The remaining notes are on the crystal's structure and ground state.", "The ground state's bands, in r²SCAN+rVV10, touch or overlap only slightly, and that functional can close a real gap."]}, "run_times": {"this_property": ["The learned potential PET-OMat, relaxations of a supercell with a vacancy (47 atoms, 1 defect position): 36 s on 16 vCPUs (AMD EPYC).", "r²SCAN+rVV10 relaxation in a fixed cell, 3 runs (16 k-points): from 57 s (47 atoms, 7 steps) to 1.8 min (48 atoms, 6 steps) on 16 vCPUs (Intel Xeon), summing to 3.9 min.", "r²SCAN+rVV10 single point, 3 runs: from 22 s (8 atoms, 750 k-points) to 2.5 min (47 atoms, 5×5×5 k-mesh) on 16 vCPUs (Intel Xeon), summing to 3.7 min.", "r²SCAN+rVV10 single point (8 atoms, 96 k-points): 10 s on 4 vCPUs (Intel Xeon).", "Together these used 2.2 vCPU-hours.", "Its runs, timed or not, include those on the perfect crystal, but not any shared ones behind its element's energy."]}}